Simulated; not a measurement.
{"formula": "BaCrF6", "space_group": "C2/m", "property": "vacancy", "of": {"defect": "F vacancy", "charge": 0}, "method": {"name": "r²SCAN+U (U = 1 eV on Cr) supercell, relaxed in a fixed cell", "program": "dft", "known_error": ""}, "notes": ["Only the neutral defect was calculated, though in a crystal with a gap a charged one may cost less.", "An element's sites are numbered in the order in which the structure lists them.", "The remaining notes are on the crystal's structure and ground state.", "In our tests on five chlorides and bromides, the gap in r²SCAN with a U was up to 1.5 eV too narrow. We have tested no fluoride, whose gap may be several eV too narrow.", "r²SCAN+U can choose the wrong magnetic order, or give one to a crystal that really has none.", "With a U, an order of the d orbitals can distort a crystal far more than it really does."], "caution": "The crystal's structure or ground state is in some doubt; see the notes after the results.", "structure": {"cell": {"a": 6.433, "b": 7.43, "c": 4.774, "beta": 102.79}, "sites": [["Ba", "2a", 0, 0, 0], ["Cr", "2d", 0, 0.5, 0.5], ["F", "4i", 0.2289, 0, 0.577], ["F", "8j", 0.0949, 0.3299, 0.7697]], "relaxed_in": "r²SCAN+U (U = 1 eV on Cr)", "starting_structure": "a measured one from the Crystallography Open Database"}, "values": {"formation_energy_with_its_atom_put_in_its_element_eV": null, "element_as": null, "change_of_net_moment_muB": null}, "ground_state": {"method": "r²SCAN+U", "program": "dft", "energy_above_hull_meV_per_atom": 0, "magnetic_order": "ferromagnetic", "kind_of_order_is_decided_in_this_method": false}, "notes_on_the_results": {"notes": ["Its energy isn't settled. It changes how the orbitals are filled over 5.1 Å away, so the supercell has left the crystal's state. In a supercell of 72 atoms that repeats every 10.3 Å, the calculation gave 2.70 eV for the vacancy on F2, against F₂'s fitted energy. The vacancy is set against the supercell relaxed without it, which lies 0.02 eV under the undistorted crystal. The cell's net moment changed by +1.00 μB. A lone vacancy's energy in this crystal may be very different, so nothing here counts as a value. A learned potential (PET-OMat) gave DFT its first guess.", "The remaining notes are on the crystal's structure and ground state.", "The crystal's relaxation began in space group R-3m with 8 atoms in the primitive cell, and didn't keep that symmetry.", "Learned potentials relaxed some other structures of this formula and put them higher, and DFT didn't calculate them, so one may still be lower.", "The magnetic order is undecided, since the lowest states are too close to rank with confidence.", "The gap depends on the order: in r²SCAN+U and on the same k-points, another state, with opposed spins and no net moment, has a gap that is 0.10 eV wider."]}, "run_times": {"this_property": ["The learned potential PET-OMat, relaxations of a supercell with a vacancy (71 atoms, 2 defect positions): 2.0 min on 16 vCPUs (Intel Xeon).", "r²SCAN+U relaxation in a fixed cell, 13 runs (8 k-points, spin-polarised): from 3.1 min (72 atoms, 6 steps) to 9.9 min (71 atoms, 15 steps) on 16 vCPUs, summing to 65 min.", "r²SCAN+U single point (8 atoms, 72 k-points, spin-polarised): 18 s on 4 vCPUs (Intel Xeon).", "r²SCAN+U single point, 4 runs (spin-polarised): from 15 s (8 atoms, 243 k-points) to 16 min (72 atoms, 3×3×3 k-mesh) on 16 vCPUs, summing to 21 min.", "Together these used 23 vCPU-hours.", "Its runs, timed or not, include those on the perfect crystal, but not any shared ones behind its element's energy."]}}